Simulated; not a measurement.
{"step": "CH3NH2* → CH3NH* + H*", "face": "Ir(111)", "about": "Part of a network of reactions for the thermal atomic layer deposition of Ir on itself. The slab was cut from the crystal at rev-vdW-DF2's lattice (a = 3.859 Å), and is 11.1 Å thick, with its lowest 67% of atoms held. In rev-vdW-DF2's tests of this slab with Cl, CO and an adatom, a finer k-mesh than the energies' moved an energy of adsorption by up to 0.02 eV (1.0%), a wider cell (where the site was the same) by 0.05 eV (2.3%), and more held layers by 0.06 eV (2.9%), where the percentages are of those energies' mean size.", "method": "Plane-wave PAW DFT in our DFT code. rev-vdW-DF2 made the structures and vibrations, from starts that learned potentials proposed, and r²SCAN+rVV10, optB88-vdW and RPBE are single points on those structures. optB88-vdW is close kin to rev-vdW-DF2, so their agreement shows little, and RPBE has no dispersion, so it binds large fragments too weakly. A star marks what is adsorbed. Each fragment is alone in its cell on a clean face, where a film that grows is crowded and rough. Energies are electronic, with no zero-point energy unless they say so. The slab is Ir96, with its lowest 64 atoms held, in a cell of 1.03 nm² by 27.5 Å, with a dipole correction. Its k-mesh is 2×2 shifted for structures and 3×3 shifted for energies, which are extrapolated from a Gaussian smearing of 0.2 eV. Each energy had a search for lower electronic states. rev-vdW-DF2's also tested for a magnet, and the other methods have spin only where it found one. Wavenumbers are with the slab held still, so by the reduced mass the stretch of a bond to one of its atoms is too low, by up to about half where that atom is much the lighter. Reactants and products are each at their lowest found, and apart, from runs that aren't among those timed here. Free molecules and solids were relaxed in rev-vdW-DF2 too, in cells and meshes of their own, and each method has one cutoff for them and the slab. Atoms count as bonded within 1.22 times the sum of their covalent radii plus 0.1 Å, and hollows of different stacking aren't told apart.", "search": "The learned potential PET-MAD began 18 scans and 40 guesses with the bonds half made, and refined the lowest, which it also tried at 24 other places. Another learned potential climbed from 32 copies of the lowest tops. DFT tried 1 of the lowest paths, and a lower one may exist. Moves between sites and conformers are taken to be faster than the step. One calculator jumped between all these structures, which is the likely cause of any warning on its trajectory's energy.", "known_errors": ["Against 15 barriers of small molecules on Ru, Rh, Ir and NiAl, derived from measurements (three are those of functionals that match molecular beams, one of them RPBE), the mean absolute error was 0.41 eV (46% of the mean size) in rev-vdW-DF2, 0.50 (55%) in r²SCAN+rVV10, 0.35 (39%) in optB88-vdW and 0.16 (18%) in RPBE. On average rev-vdW-DF2 put the 7 from the gas 0.56 eV (77%) too low, the 5 splittings on the surface 0.29 eV (31%) too low and the 3 recombinations 0.28 eV (22%) too high. In rev-vdW-DF2, 29 differences between them of over 0.2 eV (0.87 on average) were 58% off, and 86% had the right sign. So rev-vdW-DF2 missed our pass mark (0.2 eV and 25%, with differences under 50% off and 85% right in sign). RPBE met it. Trends between faces are barely tested. No measured case had a halogen, a precursor or a large ligand, or was on Mo or a silicide.", "A random 162 steps were searched again on PET-MAD alone, about three times as hard and from another seed. In rev-vdW-DF2 its top was over 0.1 eV lower (about 14% of a typical barrier) in 24, and that much higher in 11. Only 10 of the lower ones were converged saddles that lead to the products, and those were at most 0.5 eV lower.", "As a test of the program alone, VASP made r²SCAN+rVV10 single points on the same structures for 1099 steps of smaller fragments without spin. Its barriers differed from our DFT code's by a mean 0.004 eV (0.6% of their mean size), and by at most 0.03."], "outcome": "The top is a saddle that was converged on DFT's forces, with a negative curvature along its mode. DFT relaxations from its two sides gave the structures before and after it. Those could stop at 0.05 eV/Å, so either may be a shelf and no true minimum.", "top_above_the_reactants_eV": {"rev-vdW-DF2": 1.21, "r²SCAN+rVV10": 1.3, "optB88-vdW": 1.23, "RPBE": 1.28, "range": "0.09 eV, 7% of their mean size (0.09 eV without RPBE)"}, "top_above_the_free_molecule_eV": {"rev-vdW-DF2": -0.32, "r²SCAN+rVV10": -0.43, "optB88-vdW": -0.29, "RPBE": 0.53, "range": "0.96 eV, 245% of their mean size (0.14 eV without RPBE)", "signs": "differ, but only by RPBE's"}, "reaction_energy_eV": {"rev-vdW-DF2": 0.29, "r²SCAN+rVV10": 0.25, "optB88-vdW": 0.32, "RPBE": 0.44, "range": "0.19 eV, 58% of their mean size (0.07 eV without RPBE)", "signs": "agree"}, "rates": {"about": "By transition-state theory, at kT/h over the highest in free energy of the top and the two sides, with no tunnelling, diffusion or count of equivalent paths. Where two fragments meet, a constant is per site, and is to be multiplied by both coverages. The adsorbate's atoms vibrate harmonically on a rigid slab, with imaginary modes and those under 50 cm⁻¹ raised to that, which understates the entropy of what is loosely bound.", "°C": [200, 300, 400], "forward": {"rev-vdW-DF2_zero_point_change_to_the_top_eV": -0.25, "rev-vdW-DF2_prefactor_over_the_top_at_300_°C_per_s": "5.4e+12", "log10_rate_constant_per_s": {"rev-vdW-DF2": [2.4, 4.3, 5.6], "r²SCAN+rVV10": [1.5, 3.5, 4.9], "optB88-vdW": [2.2, 4.1, 5.5], "RPBE": [1.7, 3.7, 5.1], "range": [0.9, 0.8, 0.7], "range_without_RPBE": [0.9, 0.8, 0.7]}}, "backward": {"rev-vdW-DF2_zero_point_change_to_the_top_eV": -0.09, "rev-vdW-DF2_prefactor_over_the_top_at_300_°C_per_s": "1.7e+13", "log10_rate_constant_per_s": {"rev-vdW-DF2": [4.3, 5.9, 7.0], "r²SCAN+rVV10": [2.9, 4.7, 6.0], "optB88-vdW": [4.4, 6.0, 7.1], "RPBE": [5.1, 6.6, 7.6], "range": [2.2, 1.9, 1.6], "range_without_RPBE": [1.5, 1.3, 1.1]}}, "from_the_gas": {"about": "Of an ideal gas that is trapped at every collision, and then either leaves or takes this step, on 15 sites a nm².", "collisions_per_site_and_s_at_10_Pa": [14000.0, 13000.0, 12000.0], "log10_chance_per_collision": {"rev-vdW-DF2": [-0.1, -0.3, -0.6], "r²SCAN+rVV10": [0.0, 0.0, -0.2], "optB88-vdW": [-0.1, -0.5, -0.8], "RPBE": [-8.3, -7.5, -6.8], "range": [8.3, 7.5, 6.6], "range_without_RPBE": [0.1, 0.5, 0.6]}}}, "in_rev-vdW-DF2": {"apart": {"CH3NH2*": "N to 1 Ir", "CH3NH*": "N to 2 Ir", "H*": "H to 1 Ir"}, "along_the_path": {"before": {"eV_against_the_top_on_the_structures_mesh": -1.21, "parting_N5–H6_Å": 1.03, "bonded": "N to 1 Ir"}, "top": {"eV_against_the_top_on_the_structures_mesh": 0.0, "parting_N5–H6_Å": 1.63, "bonded": "N to 1 Ir; H to 1 Ir"}, "after": {"eV_against_the_top_on_the_structures_mesh": -0.46, "parting_N5–H6_Å": 2.93, "bonded": "N to 1 Ir; H to 1 Ir"}}, "at_the_top": {"bonds_to_the_slab_Å": {"N5–Ir(s)": [2.02], "H6–Ir(s)": [1.71]}, "own_bonds_Å": {"C1–H2": 1.1, "C1–H3": 1.1, "C1–H4": 1.1, "C1–N5": 1.45, "N5–H7": 1.02}, "bader_charge_e": -0.04, "bader_charges_e": {"C1": 0.34, "H2": 0.02, "H3": 0.03, "H4": 0.03, "N5": -0.92, "H6": 0.1, "H7": 0.37}, "work_function_eV": {"clean": 5.75, "with_it": 5.02}, "d_band_centre_of_the_bonded_atoms_when_clean_eV": -2.13, "largest_move_of_a_slab_atom_Å": 0.13, "wavenumbers_cm-1": "912i 77 113 188 264 275 467 551 732 1026 1044 1060 1252 1291 1386 1400 1424 2879 2923 2985 3394", "structure_Å": "C1 0.00 0.00 3.01; H2 -0.33 -0.27 4.02; H3 -0.58 0.87 2.66; H4 1.06 0.30 3.03; N5 -0.22 -1.11 2.10; H6 -1.76 -1.14 1.58; H7 -0.06 -2.03 2.53; Ir(s) 0.20 -1.06 0.12; Ir(s) -2.56 -1.09 0.07"}}, "notes": ["No barrier was sought between the gas and its adsorbed state."], "run_times": ["a search for a fragment's poses with the learned potential PET-MAD (103 atoms): 193 s on 16 vCPUs (AMD EPYC).", "a search for a step's saddles with the learned potential PET-MAD (103 atoms): 811 s on 16 vCPUs (AMD EPYC).", "rev-vdW-DF2 search for a saddle and its ends in our DFT code, with the learned potential PET-MAD choosing the steps (103 atoms): 1,196 s on 16 vCPUs (AMD EPYC).", "rev-vdW-DF2 relaxation of a slab in our DFT code (96 atoms): 58 s on 16 vCPUs (AMD EPYC).", "rev-vdW-DF2 single point on a slab in our DFT code, with a search for lower electronic states, 3 runs (96 to 103 atoms): 30 to 542 s each on 16 vCPUs (AMD EPYC).", "r²SCAN+rVV10 single point on a slab in our DFT code, with a search for lower electronic states, 2 runs (96 to 103 atoms): 206 to 364 s each on 16 vCPUs (AMD EPYC).", "optB88-vdW single point on a slab in our DFT code, with a search for lower electronic states, 2 runs (96 to 103 atoms): 52 to 129 s each on 16 vCPUs (AMD EPYC).", "RPBE single point on a slab in our DFT code, with a search for lower electronic states, 2 runs (96 to 103 atoms): 39 to 102 s each on 16 vCPUs (AMD EPYC).", "searches for saddles and their ends with a learned potential, and not DFT (103 atoms): 17 s on one shared H100.", "rev-vdW-DF2 force constants of an adsorbate by finite differences in our DFT code, 2 runs (103 atoms): 614 to 694 s each on 16 vCPUs (AMD EPYC)."]}